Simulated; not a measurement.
{"series": "The resistance of grain boundaries in Pd (fcc): twist on (111)", "what_changes": "the twist angle. A member keeps its usual name, which may be another description of the same boundary.", "about": "These values are gathered from the members' own records, and the series may have further members that aren't given here. A pair of members is compared in the methods that have both. The methods disagree on it if two put it in opposite orders, each by more than any stated margin, and it's otherwise too close to tell if one is within that margin. Signs are counted likewise. A percentage is null where the mean size is within the margin. Agreement between methods doesn't show that they're right.", "quantities": [{"quantity": "the specific resistance at 300 K, in fΩ m²", "methods_and_checks": ["The resistance leaves out the perfect crystals' ballistic one. This method missed its lab check. As a share of what measured polycrystals show for each boundary crossed, which is itself uncertain by up to twofold, the median resistance of clean coincidence boundaries was about 90% in Al, 20% in Cu and 20% in Ni. Against less certain measurements it was about 50% in Au and 80% in Mo. Aluminium's coherent twin resisted 9 times as much as in its one measurement, in each of two programs. Earlier studies by this method missed too, as real boundaries in bulk metals resisted more than the calculated ones."], "members": [{"member": "Σ7 (111) twist boundary, at 38.2°"}, {"member": "Σ3 (111)[1-10] symmetric tilt boundary, at 60.0°"}]}]}